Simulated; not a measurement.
{"formula": "Mg2InGa3", "space_group": "C2/c", "property": "relaxed structure and formation energy", "method": {"name": "r²SCAN", "program": "dft", "known_error": "On alloys and other crystals with few anions or none in our tests, it missed measured formation enthalpies by 0.05 eV per atom and volumes by 1.5% on average. Its competing phases and elements may have used any of our builds. Put on one zero, their energies agreed within 0.13 meV per atom in nine of ten, but about one magnetic run in fifty ended in another state."}, "notes": ["The hull is built from a list of measured and predicted phases of these elements, in the same method. Most of those were relaxed by a learned potential and then loosely by DFT, which in a few left the potential's cell as it was.", "The states at the Fermi level are averaged over about 0.1 eV.", "A label such as Ga1 counts that element's sites, in the structure's order.", "The formation energy is relative to hcp Mg, tetragonal In and α-Ga.", "Our list of phases has no other structure of this formula, so none was compared."], "values": {"formation_energy_eV_per_atom": -0.038, "energy_above_hull_meV_per_atom": 109, "cohesive_energy_eV_per_atom": 2.43, "band_gap_eV": 0.0, "states_at_fermi_level_per_eV_per_atom": 0.38, "unenhanced_sommerfeld_coefficient_mJ_per_K2_per_mol_of_atoms": 0.91, "density_g_per_cm3": 5.2, "volume_Å3_per_atom": 19.83, "magnetic_order": "none", "dimensions_of_bonding": 3, "is_polar": false, "nearest_neighbours_Å": {"Ga–Ga": 2.78, "Mg–Ga": 2.9, "In–Ga": 2.97}, "neighbours": {"Mg": "7 Ga at 2.90 to 3.14 Å, 3 In (2 at 3.03 and 1 at 3.11 Å) and 2 Mg at 3.25 and 3.28 Å", "In": "6 Ga (2 at 2.97, 2 at 3.07 and 2 at 3.30 Å) and 6 Mg (4 at 3.03 and 2 at 3.11 Å) [cuboctahedron]", "Ga1": "4 Ga (2 at 2.78 and 2 at 2.90 Å), 2 In at 2.97 Å and 4 Mg at 3.03 Å", "Ga2": "4 Ga at 2.78 to 3.01 Å, 5 Mg at 2.90 to 3.14 Å and 2 In at 3.07 and 3.30 Å"}, "lowest_mixture_of_other_formulas": [{"formula": "MgGa2", "space_group": "P6_3/mmc", "share_of_atoms": 0.5, "formation_energy_eV_per_atom": -0.149, "structure_is_from": "the Materials Project"}, {"formula": "MgInGa", "space_group": "F-43m", "share_of_atoms": 0.5, "formation_energy_eV_per_atom": -0.144, "structure_is_from": "Alexandria"}], "energy_above_that_mixture_meV_per_atom": 109}, "structure": {"cell": {"a": 5.906, "b": 9.109, "c": 9.138, "beta": 104.48}, "sites": [["Mg", "8f", 0.15, 0.1323, 0.1017], ["In", "4e", 0, 0.8643, 0.25], ["Ga", "4e", 0, 0.4008, 0.25], ["Ga", "8f", 0.1482, 0.3802, 0.5624]], "relaxed_in": "r²SCAN", "before_relaxation": {"source": "a calculated one from the Alexandria database", "space_group": "C2/c", "cell": {"a": 6.166, "b": 8.895, "c": 9.429, "beta": 108.21}, "sites": [["Mg", "8f", 0.1688, 0.1263, 0.095], ["In", "4e", 0, 0.8734, 0.25], ["Ga", "4e", 0, 0.3761, 0.25], ["Ga", "8f", 0.16, 0.3765, 0.5699]]}}, "notes_on_the_results": {"notes": ["DFT reaches this structure both by itself and after a learned potential has taken the relaxation's first steps. No distortion of lower symmetry was looked for, except any that an order of spins or orbitals brings, so the crystal may be unstable against one.", "No moments survive from a start with parallel spins."]}, "run_times": {"relaxation_and_ground_state": ["The learned potential PET-MAD, first guess at the structure, which DFT may not use (12 atoms): 16 s on 4 vCPUs (AMD EPYC).", "r²SCAN single point, 3 runs (12 atoms): from 20 s (135 k-points, light settings) to 37 s (45 k-points, spin-polarised) on 4 vCPUs (Intel Xeon), summing to 89 s.", "r²SCAN single point, 2 runs (12 atoms): 11 s (384 k-points) and 13 s (135 k-points, spin-polarised, light settings) on 16 vCPUs (Intel Xeon).", "r²SCAN relaxation, 9 runs (12 atoms): from 10 s (63 k-points, 4 steps) to 57 s (384 k-points, 5 steps) on 16 vCPUs (Intel Xeon), summing to 4.7 min.", "r²SCAN single point with band energies (12 atoms, 196 k-points, bands at 264 k-points): 21 s on 16 vCPUs (Intel Xeon).", "Together these used 94 vCPU-minutes."]}}